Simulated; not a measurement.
{"formula": "Ca3Y2UAs6", "space_group": "C2/m", "property": "Bader charges", "method": {"name": "r²SCAN+rVV10, with Bader's analysis of the density", "program": "our DFT code", "known_error": "In our tests on over 100 crystals, our DFT code's and VASP's mean charges of an element differed by 0.01 e in the median, and by about 0.3 e at most, in perchlorates, where our DFT code's match a calculation with all the electrons."}, "notes": ["A Bader charge is not an oxidation state: in a salt it's usually smaller, and in an alloy it also counts how the atoms share the space.", "Our own script averages the atoms' charges, and gives any maximum of the density on a bond between two like atoms of a non-metal or metalloid to those atoms.", "The values leave out spin–orbit coupling.", "The remaining notes are on the crystal's structure and ground state.", "With spin–orbit coupling a gap in r²SCAN+rVV10 is usually too narrow, so it needn't be nearer the real one than the gap without."], "caution": "The crystal's structure or ground state is in some doubt; see the notes after the results.", "values": {"mean_charges_e": {"Ca": 1.44, "Y": 1.82, "U": 1.75, "As": -1.62}, "mean_basin_volumes_Å3": {"Ca": 14.1, "Y": 15.6, "U": 20.0, "As": 34.6}}, "structure": {"cell": {"a": 7.149, "b": 12.373, "c": 7.213, "beta": 109.28}, "sites": [["Ca", "2a", 0, 0, 0], ["Ca", "4g", 0, 0.3298, 0], ["Y", "4h", 0, 0.1662, 0.5], ["U", "2d", 0, 0.5, 0.5], ["As", "4i", 0.2596, 0, 0.731], ["As", "8j", 0.2368, 0.3404, 0.7325]], "relaxed_in": "r²SCAN+rVV10", "starting_structure": "a calculated one from the Alexandria database"}, "ground_state": {"method": "r²SCAN+rVV10", "program": "our DFT code", "energy_above_hull_meV_per_atom": 29, "magnetic_order": "none"}, "notes_on_the_results": {"notes": ["The remaining notes are on the crystal's structure and ground state.", "At its size, the gap in r²SCAN+rVV10 is typically 20 to 40% too narrow, by our tests, and can be under half the real one."]}, "run_times": {"this_property": ["Our DFT code, r²SCAN+rVV10 single point with Bader charges (12 atoms, 135 k-points): 36 s on 16 vCPUs (Intel Xeon)."]}}